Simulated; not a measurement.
{"formula": "Ba(OH)I·4H2O", "space_group": "P-1", "property": "effective masses", "method": {"name": "r²SCAN+rVV10 without spin–orbit coupling or phonons, as the bare bands' conductivity masses, averaged over each edge's carriers at 300 K", "program": "The DFT code and BoltzTraP2 26.3.1", "known_error": "In our tests against HSE06 with spin–orbit coupling, r²SCAN's mean masses were 8% off for the electrons of 12 semiconductors and 13% off for the holes of nine, which were mostly too light."}, "notes": ["A carrier's mass is the harmonic mean over directions.", "The distance to the next band is the least at one k-point, among the states within 0.1 eV of the edge.", "Spin–orbit coupling on its heavy atoms can change the masses markedly.", "Values are capped at 50 mₑ. A heavier mass is only rough, and the interpolation's noise can make it far too light.", "Coordinates of k are in the reciprocal axes of the conventional cell.", "The remaining notes are on the crystal's structure and ground state.", "The gap in r²SCAN+rVV10 is typically 20 to 30% too narrow, by our tests.", "With spin–orbit coupling a gap in r²SCAN+rVV10 is usually too narrow, so it needn't be nearer the real one than the gap without."], "values": {"electron_mass_mₑ": 0.44, "electron_masses_by_direction_mₑ": {"at 18° from a": 0.38, "at 17° from the normal to the ab plane": 0.41, "at 3° from the normal to the ac plane": 0.59}, "electron_mass_within_layers_mₑ": 0.39, "electron_density_of_states_mass_mₑ": 0.44, "effective_density_of_conduction_states_at_300_K_per_cm3": 7.4e+18, "conduction_bottom_at": "Γ", "distance_to_the_next_conduction_band_eV": 1.45, "hole_mass_mₑ": 2.7, "hole_masses_by_direction_mₑ": {"at 15° from the normal to the ab plane": 1.0, "at 15° from a": 12, "normal to the ac plane": "over 50"}, "hole_mass_within_layers_mₑ": 1.8, "hole_density_of_states_mass_mₑ": 7.7, "effective_density_of_valence_states_at_300_K_per_cm3": 5.3e+20, "valence_top_at": "near k = (−0.22, 0.06, 0.14)", "distance_to_the_next_valence_band_eV": 0.26}, "structure": {"cell": {"a": 6.23, "b": 8.002, "c": 8.017, "alpha": 90.59, "beta": 107.17, "gamma": 90.56}, "sites": [["Ba", "2i", 0.1742, 0.0402, 0.2804], ["O", "2i", 0.159, 0.8455, 0.571], ["O", "2i", 0.1859, 0.8377, 0.9948], ["O", "2i", 0.2118, 0.1741, 0.8356], ["O", "2i", 0.4423, 0.1636, 0.603], ["O", "2i", 0.4921, 0.1821, 0.1502], ["H", "2i", 0.1297, 0.7301, 0.5309], ["H", "2i", 0.1476, 0.2856, 0.8231], ["H", "2i", 0.1609, 0.7239, 0.0264], ["H", "2i", 0.297, 0.8395, 0.6757], ["H", "2i", 0.3156, 0.8293, 0.9426], ["H", "2i", 0.3226, 0.1723, 0.9574], ["H", "2i", 0.3596, 0.1678, 0.6916], ["H", "2i", 0.4712, 0.2998, 0.1698], ["H", "2i", 0.5035, 0.276, 0.6033], ["I", "2i", 0.1667, 0.4978, 0.2855]], "relaxed_in": "r²SCAN+rVV10", "starting_structure": "a measured one from the Crystallography Open Database"}, "ground_state": {"method": "r²SCAN+rVV10", "program": "dft", "energy_above_hull_meV_per_atom": 0, "magnetic_order": "none"}, "notes_on_the_results": {"notes": ["The valence band comes within 0.02 eV of its top at Γ too.", "Holes, whose edge lies at a point near k = (−0.22, 0.06, 0.14): 1.00 mₑ at 15° from the normal to the ab plane, 12.1 at 15° from a and 160 normal to the ac plane, with a harmonic mean of 2.75. Within the layers the mass runs from 1.00 mₑ at 15° from the normal to the ab plane to 12.1 at 15° from a, with a harmonic mean of 1.84. Their band comes within 0.02 eV of that edge at Γ, where the gap counts as direct. Their density-of-states mass, with all bands and valleys, is 7.66 mₑ. At the edge's own wavevector, the next band lies 0.49 eV lower. Among the states within 0.1 eV of the edge, that vertical distance falls to about 0.26 eV."]}, "run_times": {"this_property": ["r²SCAN+rVV10 single point with band energies, 6 runs (32 atoms, 24 k-points): from 7 s (bands at 1 k-point) to 38 s (bands at 289 k-points) on 16 vCPUs (AMD EPYC), summing to 2.1 min.", "BoltzTraP2, band interpolation and Boltzmann transport (32 atoms, 3 bands, 592 irreducible k-points): 5 s on 4 vCPUs (Intel Xeon).", "Together these used 35 vCPU-minutes."]}}